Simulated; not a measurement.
{"material": "amorphous Ta₃₉Ti₃₃Zr₂₈ oxide", "family": "optical oxide films and glasses", "design": {"base": "Ta", "second": "Ti", "second_percent": 33, "third": "Zr", "third_percent": 28, "fourth": null, "fourth_percent": 0}, "nominal_atomic_percent": {"O": 68.7, "Ta": 12.21, "Ti": 10.33, "Zr": 8.76}, "method": "One cell of this glass, which learned potentials quenched from the melt and DFT then relaxed. One cell's values scatter about the glass's. Springs kept the hot anions from pairing. So fast a quench leaves more disorder than a real glass has, and the composition may really crystallise or unmix. VASP then calculated the cells in r²SCAN+rVV10 at one k-point, without spin. A learned potential proposes how the ions follow a strain or a field, and directions in which it slides are pinned. That can leave one cell's modulus a fifth too high. The moduli are Voigt's averages, an upper bound. Neighbours are counted within 1.32 times the cation's usual distance to its three nearest anions, and their means are over the cations. The mean bond length averages each kind of bond's median. The formation energy is from the elements' crystals and molecules, with no correction. The electrons' responses are plain r²SCAN's. The spectrum is of independent electrons on a finer mesh, with the empty bands raised by HSE06's shift. Tauc's line is fitted where α is 30,000 to 200,000 per cm, and no gap is given where it ends well below the cells' lowest transitions. The index is at 633 nm, from ε∞ in a finite field, with that spectrum's dispersion.", "check_against_measurements": {"summary": "Against measurements on dense films and bulk glasses of oxides and oxynitrides, this method's mean error, and its root-mean-square error in a change, were: density 1% low and 5% (45 cases); Young's modulus 18% low and 21% (29 cases); index 1% high and 3% (34 cases); dielectric constant κ 3% low and 37% (76 cases); Tauc gap 13% low and 23% (31 cases, and 1 with no value). Over amorphous materials of all sorts, they were 1% high and 2% for 50 bond lengths, and 1% high and 13% for 53 coordination numbers. No formation energy or thermal conductivity was compared.", "properties": {"density": {"bar": "met", "least_change_taken_as_resolved": "12%"}, "Young's modulus": {"bar": "missed, with an error in a change of 21% (23% among films), against a bar of 11% and 64% for predicting no change", "least_change_taken_as_resolved": "26%"}, "refractive index": {"bar": "missed, with an error in a change of 4.1% among films, against a bar of 3.5% and 19% for predicting no change", "least_change_taken_as_resolved": "7%"}, "dielectric constant κ": {"bar": "missed, with an error in a change of 37% (45% among films), against a bar of 15% and 90% for predicting no change", "least_change_taken_as_resolved": "57%"}, "Tauc gap": {"bar": "missed, with an error in a change of 23%, against a bar of 9% and 39% for predicting no change", "least_change_taken_as_resolved": "26%"}, "mean bond length": {"bar": "missed, with an error in a change of 2.7% among films, against a bar of 2% and 22% for predicting no change", "least_change_taken_as_resolved": "4%"}, "mean coordination number": {"bar": "missed, with an error in a change of 13% (15% among films), against a bar of 10% and 69% for predicting no change", "least_change_taken_as_resolved": "17%"}}}, "atoms_in_the_cell": {"O": 66, "Ta": 12, "Ti": 10, "Zr": 8}, "density_g_per_cm3": 6.325, "youngs_modulus_gpa": 117.25, "mean_coordination": 6.0, "mean_bond_length_angstrom": 2.011, "formation_energy_ev_per_atom": -3.272, "bulk_modulus_gpa": 108.351, "shear_modulus_gpa": 44.425, "failures": [], "structure_from_the_learned_potential": {"cubic_cell_side_angstrom": 10.543, "positions_angstrom": {"O": [[1.365, 8.785, 6.458], [6.655, 3.738, 9.577], [5.404, 3.243, 1.213], [2.937, 3.928, 0.627], [9.158, 7.885, 6.29], [10.395, 9.864, 8.617], [3.368, 9.747, 0.323], [10.022, 2.378, 4.104], [9.176, 5.508, 4.345], [3.716, 2.332, 6.291], [5.313, 0.218, 6.954], [4.847, 5.771, 7.067], [9.192, 10.149, 0.754], [4.443, 5.484, 2.293], [4.431, 5.222, 9.419], [9.381, 8.218, 3.025], [1.375, 3.552, 6.43], [9.301, 3.512, 6.62], [2.898, 0.103, 7.966], [1.193, 8.973, 0.961], [10.181, 6.591, 0.659], [4.156, 7.943, 2.709], [0.453, 6.159, 7.145], [9.903, 10.11, 5.054], [7.775, 9.761, 7.668], [8.111, 8.014, 0.565], [0.529, 1.922, 8.336], [6.528, 8.514, 2.383], [5.636, 8.293, 7.484], [1.471, 7.809, 3.756], [9.116, 7.515, 8.785], [7.0, 9.218, 4.801], [6.399, 10.046, 10.21], [5.086, 1.557, 9.676], [4.765, 7.405, 0.157], [3.737, 9.228, 5.364], [7.547, 1.711, 5.477], [3.553, 8.062, 8.603], [1.504, 0.994, 5.726], [2.481, 2.45, 3.706], [7.014, 6.684, 6.093], [8.306, 1.967, 0.574], [3.377, 1.509, 1.348], [0.809, 4.52, 9.337], [7.733, 3.408, 2.794], [2.974, 10.168, 3.133], [8.744, 4.984, 8.479], [6.049, 2.5, 7.544], [3.769, 6.261, 4.73], [6.932, 5.698, 0.956], [4.957, 3.806, 4.425], [6.458, 6.358, 3.762], [0.659, 1.065, 0.384], [2.006, 4.879, 2.912], [3.102, 2.873, 8.785], [0.624, 0.215, 2.847], [8.175, 0.421, 2.88], [8.956, 4.57, 0.333], [8.371, 1.791, 8.503], [5.723, 0.194, 1.978], [6.85, 4.088, 5.942], [0.193, 3.319, 1.715], [1.279, 7.65, 9.254], [2.301, 6.643, 1.079], [5.249, 0.995, 4.344], [6.847, 6.747, 9.005]], "Ta": [[5.431, 2.302, 5.635], [7.611, 7.894, 7.542], [7.411, 3.602, 0.914], [0.256, 8.013, 7.722], [2.75, 6.617, 3.134], [2.275, 1.779, 7.509], [8.207, 0.104, 4.705], [5.631, 6.85, 1.75], [5.443, 5.592, 5.328], [4.433, 3.497, 9.97], [7.737, 3.497, 7.808], [9.919, 8.364, 1.279]], "Ti": [[8.41, 6.22, 10.156], [4.09, 9.39, 7.134], [10.077, 0.839, 9.379], [4.677, 0.462, 0.529], [0.149, 4.509, 7.67], [7.328, 9.789, 1.22], [2.01, 0.135, 1.561], [1.184, 2.567, 4.867], [4.956, 6.847, 8.676], [2.66, 8.004, 10.407]], "Zr": [[6.584, 0.65, 8.446], [0.953, 4.824, 0.749], [8.267, 7.227, 4.479], [8.524, 3.691, 4.619], [4.977, 9.628, 3.669], [9.839, 1.58, 1.97], [3.672, 3.506, 2.514], [1.473, 9.691, 4.607]]}}, "structure_relaxed_by_dft": {"cubic_cell_side_angstrom": 10.521, "positions_angstrom": {"O": [[1.398, 8.847, 6.491], [6.688, 3.722, 9.549], [5.464, 3.213, 1.229], [2.949, 3.887, 0.637], [9.101, 7.855, 6.164], [10.257, 9.909, 8.627], [3.385, 9.746, 0.263], [10.032, 2.399, 4.153], [9.069, 5.45, 4.365], [3.637, 2.415, 6.282], [5.21, 0.31, 6.804], [4.782, 5.874, 7.075], [9.215, 10.11, 0.861], [4.392, 5.437, 2.262], [4.502, 5.206, 9.445], [9.396, 8.116, 3.01], [1.348, 3.574, 6.458], [9.265, 3.488, 6.619], [2.876, 0.151, 7.955], [1.263, 8.955, 1.021], [10.189, 6.575, 0.573], [4.148, 7.895, 2.708], [0.452, 6.219, 7.149], [9.924, 10.1, 5.061], [7.816, 9.887, 7.151], [8.164, 7.982, 0.516], [0.481, 1.978, 8.385], [6.58, 8.387, 2.352], [5.691, 8.585, 7.769], [1.464, 7.792, 3.771], [9.046, 7.586, 8.673], [6.89, 9.124, 4.734], [6.531, 10.046, 10.167], [5.134, 1.537, 9.647], [4.744, 7.417, 0.148], [3.751, 9.144, 5.374], [7.48, 1.729, 5.42], [3.501, 8.008, 8.537], [1.503, 1.033, 5.733], [2.482, 2.424, 3.672], [6.879, 6.77, 6.076], [8.4, 1.941, 0.493], [3.455, 1.501, 1.336], [0.86, 4.557, 9.305], [7.884, 3.243, 2.735], [2.971, 10.136, 3.131], [8.771, 4.975, 8.465], [6.039, 2.441, 7.535], [3.712, 6.172, 4.72], [6.914, 5.66, 0.923], [4.973, 3.771, 4.405], [6.371, 6.266, 3.753], [0.674, 1.036, 0.42], [1.954, 4.848, 2.901], [3.119, 2.879, 8.77], [0.635, 0.236, 2.865], [8.159, 0.333, 3.038], [8.968, 4.58, 0.349], [8.303, 1.722, 8.462], [5.752, 0.106, 1.968], [6.81, 4.125, 6.011], [0.202, 3.255, 1.698], [1.233, 7.754, 9.268], [2.299, 6.626, 1.07], [5.126, 0.999, 4.276], [6.847, 6.721, 8.91]], "Ta": [[5.349, 2.222, 5.645], [7.577, 7.955, 7.436], [7.456, 3.554, 0.889], [0.253, 8.061, 7.716], [2.713, 6.576, 3.122], [2.197, 1.835, 7.514], [8.162, 0.008, 4.913], [5.6, 6.789, 1.738], [5.391, 5.551, 5.335], [4.446, 3.464, 9.964], [7.709, 3.466, 7.807], [9.969, 8.324, 1.283]], "Ti": [[8.388, 6.231, 10.104], [3.993, 9.395, 7.14], [9.998, 0.9, 9.444], [4.719, 0.436, 0.512], [0.127, 4.559, 7.683], [7.363, 9.726, 1.254], [2.01, 0.171, 1.557], [1.208, 2.61, 4.864], [4.953, 6.841, 8.684], [2.68, 8.002, 10.393]], "Zr": [[6.547, 0.533, 8.312], [0.949, 4.783, 0.768], [8.187, 7.187, 4.401], [8.458, 3.618, 4.648], [4.971, 9.573, 3.671], [9.757, 1.565, 2.082], [3.711, 3.448, 2.521], [1.469, 9.693, 4.591]]}}, "run_times": ["melt and quench on the learned potential PET-MAD-S 1.6 (with VASP's single points, to correct its pressure), 6 runs (96 to 99 atoms): 7,359 to 8,006 s each on 4 vCPUs (AMD EPYC).", "r²SCAN+rVV10 relaxation in VASP, 6 runs (96 to 99 atoms): 507 to 3,713 s each on 16 vCPUs (AMD EPYC).", "r²SCAN response to a field in VASP, 4 runs (99 atoms): 1,929 to 2,267 s each on 16 vCPUs (AMD EPYC).", "r²SCAN+rVV10 force constants in VASP, 4 runs (99 atoms): 800 to 965 s each on 16 vCPUs (AMD EPYC).", "r²SCAN+rVV10 elastic constants in VASP, 6 runs (96 to 99 atoms): 901 to 1,432 s each on 16 vCPUs (AMD EPYC).", "HSE06 levels in VASP, 4 runs (99 atoms): 171 to 311 s each on 16 vCPUs (AMD EPYC, Intel Xeon).", "r²SCAN optical spectrum in VASP, 4 runs (99 atoms): 910 to 1,138 s each on 16 vCPUs (AMD EPYC)."]}